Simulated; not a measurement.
{"formula": "MgMn2Fe2(PO4)4", "space_group": "Pm", "property": "altermagnetism and spin splitting", "method": {"name": "r²SCAN+U (U = 1.7 eV on Mn and 2.5 eV on Fe)", "program": "dft", "known_error": "Its classing of a given order agreed with a second analysis for all 137 antiferromagnets in our tests, so it is as sure as the calculated order and structure."}, "notes": ["These values belong to the calculated collinear order, which may well not be the real one, and another order would have others.", "The remaining notes are on the crystal's structure and ground state.", "r²SCAN+U can choose the wrong magnetic order, or give one to a crystal that really has none."], "caution": "The crystal's structure or ground state is in some doubt; see the notes after the results.", "structure": {"cell": {"a": 4.975, "b": 5.883, "c": 10.087, "beta": 91.06}, "sites": [["Mg", "1a", -0.0008, 0, -0.0027], ["Mn", "1a", 0.4082, 0, 0.8114], ["Mn", "1b", 0.8346, 0.5, 0.7588], ["Fe", "1a", 0.9847, 0, 0.3392], ["Fe", "1b", 0.4659, 0.5, 0.2881], ["P", "1a", 0.5244, 0, 0.1588], ["P", "1a", 0.8416, 0, 0.64], ["P", "1b", 0.0286, 0.5, 0.4584], ["P", "1b", 0.3032, 0.5, 0.9641], ["O", "1a", 0.1397, 0, 0.6636], ["O", "1a", 0.2157, 0, 0.1629], ["O", "1a", 0.6093, 0, 0.0117], ["O", "1a", 0.7602, 0, 0.4959], ["O", "1b", 0.0801, 0.5, 0.6078], ["O", "1b", 0.2845, 0.5, 0.1146], ["O", "1b", 0.5908, 0.5, 0.916], ["O", "1b", 0.7278, 0.5, 0.4305], ["O", "2c", 0.1498, 0.2847, 0.9083], ["O", "2c", 0.1749, 0.2991, 0.3868], ["O", "2c", 0.6543, 0.2057, 0.2298], ["O", "2c", 0.7009, 0.1985, 0.7167]], "relaxed_in": "r²SCAN+U (U = 1.7 eV on Mn and 2.5 eV on Fe)", "starting_structure": "a calculated one from the Alexandria database"}, "values": {"is_altermagnet": false, "largest_spin_moment_within_a_sphere_μB": 4.04}, "ground_state": {"method": "r²SCAN+U", "program": "dft", "energy_above_hull_meV_per_atom": 72, "magnetic_order": "antiferromagnetic", "kind_of_order_is_decided_in_this_method": false}, "notes_on_the_results": {"notes": ["In the calculated order, spins are parallel out to 3.67 Å, and opposed in all of the Fe1–Fe2 pairs at 3.83 Å and in all at 3.94 Å. An element's sites are numbered as they come in the structure. The real crystal's pattern can be another.", "It isn't an altermagnet, since a translation takes one spin's atoms to the other's, which makes the two spins' bands the same at every k-point. None of the orders that were searched is one.", "The remaining notes are on the crystal's structure and ground state.", "The magnetic order is undecided, since the lowest states are too close to rank with confidence.", "The ground state's Fermi level lies about 0.3 eV above a gap of about 0.3 eV, with 2 electrons between them for every 50 atoms, and about 0.3 eV below a gap of about 0.7 eV, with 2 holes between them for every 50 atoms.", "The crystal comes out as a metal with its U, which suits insulators: a U favours moments, and an order of charges or orbitals that would open a gap can be missed."]}}